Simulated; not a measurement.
{"formula": "SnVO2", "space_group": "C2/m", "property": "vacancy", "of": {"defect": "Sn vacancy", "charge": 0}, "method": {"name": "r²SCAN+U (U = 1 eV on V) supercell, relaxed in a fixed cell", "program": "dft"}, "notes": ["It is in an antiferromagnetic supercell of 80 atoms that repeats every 10.9 Å.", "No start put an electron or a hole on a chosen atom, so a lower state in which one is trapped may have been missed.", "The values leave out spin–orbit coupling.", "The remaining notes are on the crystal's structure and ground state.", "r²SCAN+U can choose the wrong magnetic order, or give one to a crystal that really has none.", "With a U, an order of the d orbitals can distort a crystal far more than it really does."], "caution": "The crystal's structure or ground state is in some doubt; see the notes after the results.", "values": {"formation_energy_with_its_atom_put_in_its_element_eV": -0.42, "the_same_with_no_atom_moved_eV": 0.46, "element_as": "grey Sn (space group Fd-3m)", "change_of_net_moment_muB": 0.0}, "structure": {"cell": {"a": 5.449, "b": 3.032, "c": 6.816, "beta": 104.53}, "sites": [["Sn", "2a", 0, 0, 0], ["V", "2d", 0, 0.5, 0.5], ["O", "4i", 0.1125, 0, 0.347]], "relaxed_in": "r²SCAN+U (U = 1 eV on V)", "starting_structure": "a calculated one from the Alexandria database"}, "ground_state": {"method": "r²SCAN+U", "program": "dft", "energy_above_hull_meV_per_atom": 111, "magnetic_order": "antiferromagnetic", "kind_of_order_is_decided_in_this_method": false}, "notes_on_the_results": {"notes": ["Since its energy is below zero, the perfect crystal would give up some Sn to the element.", "Relaxing moves the nearest atoms: 2 O by 0.11 Å outwards.", "A learned potential (PET-OMat) gave DFT its first guess, and found no other low minimum by pushing the atoms around this vacancy.", "The remaining notes are on the crystal's structure and ground state.", "The crystal's relaxation began in space group R-3m with 4 atoms in the primitive cell, and didn't keep that symmetry.", "The magnetic order is undecided, since the lowest states are too close to rank with confidence.", "The crystal comes out as a metal with its U, which suits insulators: a U favours moments, and an order of charges or orbitals that would open a gap can be missed."]}, "run_times": {"this_property": ["The learned potential PET-OMat, relaxations of a supercell with a vacancy (79 atoms, 1 defect position): 60 s on 16 vCPUs (AMD EPYC).", "r²SCAN+U relaxation in a fixed cell, 2 runs (18 k-points, spin-polarised): 7.0 min (79 atoms, 6 steps) and 8.1 min (80 atoms, 7 steps) on 16 vCPUs (AMD EPYC).", "r²SCAN+U single point, 2 runs (spin-polarised): 80 s (8 atoms, 1,440 k-points) and 3.2 min (79 atoms, 18 k-points) on 16 vCPUs (AMD EPYC).", "r²SCAN+U single point (8 atoms, 180 k-points, spin-polarised): 34 s on 4 vCPUs (AMD EPYC).", "r²SCAN+U single point (79 atoms, 144 k-points, spin-polarised): 20 min on 32 vCPUs (Intel Xeon).", "Together these used 16 vCPU-hours.", "Its runs, timed or not, include those on the perfect crystal, but not any shared ones behind its element's energy."]}}